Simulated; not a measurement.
{"formula": "Cu4CoBr6F", "space_group": "Cm", "property": "electric field gradients and quadrupole couplings", "method": {"name": "r²SCAN+U (U = 2.3 eV on Co)", "program": "dft", "known_error": "In our tests on 74 crystals, none a known magnet or with a U, 83 quadrupole couplings lay typically 10% from the measured ones, but small ones can be far off, and in four salts with nearly degenerate d orbitals Fe's Mössbauer splittings were mostly 1.6 to 3 times too large."}, "notes": ["The gradients are for atoms at rest. Vzz is the tensor's principal value of largest size. A coupling is the size of eQVzz/h, for the isotope's tabulated quadrupole moment Q (Stone, IAEA, INDC(NDS)-0833, 2021). A site's number counts its element's sites in the structure's order.", "The gradients are those of the magnetic state, whose order, uneven filling of the orbitals or slight distortion can give a site a gradient or an asymmetry that the structure's symmetry forbids. Where it makes a site's atoms differ, the largest is given. An NQR line leaves out the hyperfine field of that order, which would split it.", "The remaining notes are on the crystal's structure and ground state.", "r²SCAN binds monovalent Cu in halides too weakly against divalent Cu and the metal, by 0.3 to 0.5 eV for each Cu atom in our tests against measurement. So it makes the real CuCl, CuBr and CuI unstable, and halides with less Cu too stable.", "r²SCAN+U can choose the wrong magnetic order, or give one to a crystal that really has none.", "With a U, an order of the d orbitals can distort a crystal far more than it really does."], "caution": "Some of these results are doubtful; see the notes after them.", "values": {"sites": {"Cu1": {"Vzz_1e21_V_per_m2": 2.5, "asymmetry": 0.87, "Vzz_axis": "at 34° to its shortest bond (to F)", "isotope": "63Cu", "quadrupole_coupling_size_MHz": 13.3, "highest_NQR_line_MHz": 7.43}, "Cu2": {"Vzz_1e21_V_per_m2": 1.42, "asymmetry": 0.06, "Vzz_axis": "at 34° to its shortest bond (to F)", "isotope": "63Cu", "quadrupole_coupling_size_MHz": 7.53, "highest_NQR_line_MHz": 3.77}, "Cu3": {"Vzz_1e21_V_per_m2": 2.72, "asymmetry": 0.68, "Vzz_axis": "at 15° to its shortest bond (to F)", "isotope": "63Cu", "quadrupole_coupling_size_MHz": 14.5, "highest_NQR_line_MHz": 7.79}, "Co": {"Vzz_1e21_V_per_m2": 7.82, "asymmetry": 0.07, "isotope": "59Co", "quadrupole_coupling_size_MHz": 79.5, "highest_NQR_line_MHz": 17.0}, "Br1": {"Vzz_1e21_V_per_m2": -30.0, "asymmetry": 0.14, "isotope": "79Br", "quadrupole_coupling_size_MHz": 224, "highest_NQR_line_MHz": 112}, "Br2": {"Vzz_1e21_V_per_m2": -22.9, "asymmetry": 0.05, "isotope": "79Br", "quadrupole_coupling_size_MHz": 171, "highest_NQR_line_MHz": 85.4}, "Br3": {"Vzz_1e21_V_per_m2": -27.3, "asymmetry": 0.1, "isotope": "79Br", "quadrupole_coupling_size_MHz": 204, "highest_NQR_line_MHz": 102}, "Br4": {"Vzz_1e21_V_per_m2": -26.6, "asymmetry": 0.2, "isotope": "79Br", "quadrupole_coupling_size_MHz": 198, "highest_NQR_line_MHz": 99.8}, "F": {"Vzz_1e21_V_per_m2": -0.82, "asymmetry": 0.12}}}, "structure": {"cell": {"a": 12.549, "b": 7.612, "c": 7.418, "beta": 125.16}, "sites": [["Cu", "2a", 0, 0, 0], ["Cu", "2a", 0.0461, 0, 0.5927], ["Cu", "4b", 0.2597, 0.2381, 0.0878], ["Co", "2a", 0.3968, 0, 0.7001], ["Br", "2a", 0.1475, 0, 0.398], ["Br", "2a", 0.6361, 0, 0.0381], ["Br", "4b", 0.3525, 0.2554, 0.8798], ["Br", "4b", 0.4303, 0.2276, 0.4786], ["F", "2a", 0.1464, 0, 0.9458]], "relaxed_in": "r²SCAN+U (U = 2.3 eV on Co)", "starting_structure": "a calculated one, made by putting other elements into a structure from the Materials Project or the Crystallography Open Database and relaxing it with the learned potential PET-OMat"}, "ground_state": {"method": "r²SCAN+U", "program": "dft", "energy_above_hull_meV_per_atom": 148, "magnetic_order": "ferromagnetic"}, "notes_on_the_results": {"notes": ["By Löwdin's projections, Cu1's d orbitals hold 9.76 electrons, and dxy + dx²−y² − (dxz + dyz)/2 − dz² is 0.00, with z along the axis of Vzz; Cu2's d orbitals hold 9.76 electrons, and dxy + dx²−y² − (dxz + dyz)/2 − dz² is +0.05, with z along the axis of Vzz; Cu3's d orbitals hold 9.78 electrons, and dxy + dx²−y² − (dxz + dyz)/2 − dz² is 0.00, with z along the axis of Vzz. These counts move charge from anions to cations, so they compare only between sites with like neighbours, and to about 0.03 electron. A positive imbalance makes Vzz more positive, but uneven p orbitals, which aren't counted, often outweigh it.", "At Co, Br1, Br2, Br3, Br4 and F, a coarser mesh of k-points may change the gradient by up to a quarter, or by 0.04 × 10²¹ V/m² where it is small.", "Where the asymmetry is near 1, Vzz's sign and axis say little.", "The remaining notes are on the crystal's structure and ground state.", "The crystal's relaxation moved far from the starting structure.", "The crystal's relaxation began in space group F-43m with 12 atoms in the primitive cell, and didn't keep that symmetry.", "The electrons with a U may settle in several states, and this is the lowest that a search found in this cell.", "The ground state's Fermi level lies about 0.1 eV below a gap of about 1.3 eV, with 1 hole between them for every 12 atoms.", "The crystal comes out as a metal with its U, which suits insulators: a U favours moments, and an order of charges or orbitals that would open a gap can be missed."]}, "run_times": {"this_property": ["r²SCAN+U single point with electric field gradients, 2 runs (12 atoms, spin-polarised): 2.6 min (7×7×7 k-mesh) and 8.2 min (700 k-points) on 16 vCPUs (Intel Xeon).", "r²SCAN+U single point (12 atoms, 336 k-points, spin-polarised): 3.3 min on 16 vCPUs (Intel Xeon).", "Together these used 3.8 vCPU-hours."]}}